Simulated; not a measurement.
{"formula": "Ca2PuRuO6", "space_group": "P2_1/c", "property": "magnetic ordering temperature, exchange couplings and magnons", "method": {"name": "r²SCAN linear response, with a classical Monte Carlo", "program": "The DFT code and UppASD 6.0.2", "known_error": "On insulators it came within a fifth of the measured ordering temperature for 10 of 16 in our first test, but within a quarter for only 3 of 11 in a second, where it gave 0.5 to 5 times the measured one."}, "notes": ["The spins are turned slightly, with all the electrons free to relax, and the energy is mapped on E = −Σ J e·e over pairs of unit vectors, so a positive J favours parallel spins.", "The response is on a k-mesh of 96 points, with 212 empty bands and a smearing of 0.05 eV.", "The response leaves out the U with which the crystal was relaxed.", "The Curie–Weiss temperature is much rougher than an ordering temperature, and can have the wrong sign where couplings compete.", "An element's sites are numbered as they come in the structure.", "The remaining notes are on the crystal's structure and ground state.", "The magnetic orders were compared without spin–orbit coupling, which is strong on Ru, and can change which is lowest.", "r²SCAN+U can choose the wrong magnetic order, or give one to a crystal that really has none."], "caution": "The crystal's structure or ground state is in some doubt; see the notes after the results.", "structure": {"cell": {"a": 5.556, "b": 5.783, "c": 9.727, "beta": 124.11}, "sites": [["Ca", "4e", 0.2654, 0.0572, 0.7483], ["Pu", "2a", 0, 0, 0], ["Ru", "2d", 0.5, 0, 0.5], ["O", "4e", 0.1515, 0.0465, 0.2623], ["O", "4e", 0.2636, 0.6912, 0.0569], ["O", "4e", 0.3843, 0.217, 0.0616]], "relaxed_in": "r²SCAN+U (U = 1 eV on Pu)", "starting_structure": "a calculated one from the Alexandria database"}, "values": {"curie_temperature_K": null}, "ground_state": {"method": "r²SCAN+U", "program": "dft", "energy_above_hull_meV_per_atom": 69, "magnetic_order": "ferrimagnetic"}, "notes_on_the_results": {"notes": ["Because of the f moments of Pu, none of the figures below is given as a value.", "In this calculation it is an insulator, with a gap of 0.32 eV. That is judged on a k-mesh, between whose points so narrow a gap may close. Its spins are Pu 3.87 and Ru 1.86 μB, with what they induce around them. The moment on O3 (0.12 μB) counts as induced, and not as a spin. Spin–orbit coupling is left out, and the functional describes the f moments of Pu badly, so what follows may be far from the truth.", "The chief couplings in meV, each with the first atom's number of such neighbours and how their spins lie: Pu–Ru −17.9 (2 at 4.01 Å, opposed), −11.1 (2 at 4.01 Å, opposed), −11.2 (2 at 4.03 Å, opposed); Ru–Ru −1.1 (2 at 5.56 Å, parallel), +1.0 (4 at 5.66 Å, parallel), +1.6 (4 at 5.71 Å, parallel), −1.5 (2 at 5.78 Å, parallel).", "All of one atom's couplings add up to: Pu +84.8, Ru +86.3 meV. In such a sum each counts as positive where it favours this order. The model fades them out between 7 and 14 Å, and each sum is of the faded ones, though the chief couplings are given whole. In the model, parallel spins lie 80 meV per spin above this order, with the structure held.", "In the model this order is stable against every small turn, so no spiral, canting or other order lies lower.", "In a classical Monte Carlo (UppASD) it orders at 242 K, against 331 K in mean field. The Curie–Weiss temperature is −223 K for these classical spins. In a ferrimagnet the Curie–Weiss temperature describes only the susceptibility far above the transition, and says little about the transition itself.", "Magnons, by UppASD's linear spin-wave theory without anisotropy: their band is 103 meV wide, and the stiffness D of ħω = Dq² is 503 meV Å². That is an exchange stiffness A of 3.1 pJ/m.", "With the same couplings, quantum spins that all had one S would have mean-field and Curie–Weiss temperatures (S + 1)/S times as large as these classical ones. But the model's moments differ in size, and if the real spins do too, no such factor holds.", "The remaining notes are on the crystal's structure and ground state.", "The ground state's moments on plutonium are the spins alone, without the orbital moments that spin–orbit coupling brings. The real moments on plutonium, and their order, may be quite different, or they may vanish.", "The crystal has moments on Ru, which has no U, and in our tests on such compounds the gap in r²SCAN+U was typically a third of HSE06's."]}, "run_times": {"this_property": ["r²SCAN single point (20 atoms, 60 k-points, spin-polarised, light settings): 16 s on 16 vCPUs (Intel Xeon).", "r²SCAN single point with exchange couplings (20 atoms, 96 k-points, spin-polarised): 12 min on 16 vCPUs (Intel Xeon).", "UppASD, classical Heisenberg Monte Carlo temperature scan with the model's ground state and spin waves (4 spins and 348 couplings per cell, supercells of some thousands of spins): 21 s on 16 vCPUs (AMD EPYC).", "Together these used 3.2 vCPU-hours."]}}